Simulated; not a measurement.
{"subject": "A step of wet etching: the Ge–Si bond of Ge(GeH₃)₂(OH)–SiH₃, attacked in water by peracetic acid, as an oxidant, with 3 further water molecules", "context": "The cluster is a free molecule that stands for one site of SiGe, with no lattice to hold it. The etchant is met in mixtures of HF, H₂O₂ and acetic acid. Clusters and etchants are crossed systematically, so this needn't be a workable etch, and one step's rate isn't a film's etch rate.", "cluster_smiles": "[OH][Ge:1]([GeH3])([GeH3])[SiH3:2]", "etchant_smiles": "[OH:3][O:4]C(C)=O", "numbered_atoms": "1 is the centre, 2 leaves it, and 3 or an atom like it attacks, and parts from 4. Protons on N, O, S and halogens are free to move, so the names are of the starting forms.", "total_charge": 0, "method": {"search": "A learned potential (OrbMol-v2), with a correction for the solvent that we fitted to DFT, searched at random for the complexes, intermediates and saddles, with protons passing directly or by way of the other molecules. It kept only paths on which the named etchant breaks the named bond, though a water may bind the centre too, and which leave the cluster's other bonds whole. So an attack by another of the molecules, on another bond or on a capping group may be faster. Most of that search ran on a quicker network that we taught to copy the potential, which then refined the lowest. All structures are closed shells, so no path by way of radicals, or of the solid's own electrons and holes, was searched.", "structures_and_vibrations": "B3LYP-D4 in PySCF, in a C-PCM continuum of water with SMD's radii (but at least 2 Å for metals), then converged the lowest candidates, followed each saddle downhill to both its ends by relaxations in short steps, and gave the vibrations, by differences of its forces. Its basis is def2-SVP on H to F, and def2-TZVP on heavier atoms without the main groups' f functions, with diffuse functions on N, chalcogens and halogens. Every structure, vibration and energy here is from DFT or beyond. ", "energies": "Final energies are single points by PySCF, in the def2-TZVPD basis with density fitting, in SMD's continuum of water at 25 °C, with SMD18's radii for Br and I and at least 2 Å for each metal. Elements past Kr have def2's scalar-relativistic core potentials, and there is no other relativity, no spin–orbit coupling and no counterpoise correction. The second continuum is C-PCM, with 1.2 times the van der Waals radii (1.32 Å for H, and at least 2.4 Å for metals) and no surface tensions. The values in a vacuum are on the same structures. There most ions with two or more negative charges don't bind their last electrons, which only the basis holds in. CCSD(T) is a composite estimate of its basis limit in a vacuum, with ωB97M-V's solvation energy added: Hartree–Fock in quadruple zeta, MP2's correlation extrapolated from triple and quadruple zeta (both by PySCF), and Psi4's DLPNO-CCSD(T) less its local MP2 in triple zeta, with its normal cut-offs, but for a tight one on pairs and looser ones on triples. The bases are jun-cc-pV(n+d)Z for H, B to F and Al to Cl, cc-pwCVnZ for the d block, and aug-cc-pwCVnZ less its highest diffuse shell for the heavier p block, with core potentials from Cu on. The d block's outer cores and the heavier p block's d shells are correlated, and other cores are frozen. On 14 small reactions of ours, the local approximation was 0.014 eV (0.6% of their mean size) from canonical CCSD(T) on average, and at most 0.04 eV (3%), and bound every complex a little too weakly.", "charges_and_bond_orders": "Charges, Wiberg's bond orders (both in intrinsic atomic orbitals) and frontier levels are ωB97M-V's in SMD. Atoms are numbered by their lines in that point's own structure, and angles are in degrees.", "free_energies": "A free energy adds to each method's energy the zero-point and thermal terms of a rigid rotor and harmonic oscillator, with Grimme's free-rotor entropy for soft modes, at 1 mol/L. Each state is the lowest arrangement that was found for it, with no symmetry number or entropy of conformers, so values are for one bond. Changes of conformer and of hydrogen bonds, the moves of protons away from an intermediate's centre or within the reactants' and products' complexes, and a metal's uptake of water are all taken to be fast.", "barriers_and_rates": "The barrier is the largest rise in free energy along the path, from the separate reactants, their complex, or any intermediate that is reached before that rise's top. B3LYP-D4, with estimated thermal terms, judges which minima off the path are so reached. But where such a minimum seemed deep enough to raise the barrier, and its way in lay within about 30 kJ/mol of that top, ωB97M-V at 25 °C settles it for all methods. Every method's barrier is along the path that is lowest by ωB97M-V, which needn't be its own lowest. Rates are Eyring's, with no tunnelling or recrossing. The continuum is that of pure water at 25 °C at every temperature, which is a rough stand-in for a hot or concentrated bath, and its own entropy is counted in the energy. Bringing molecules together costs a gas's entropy here, so a barrier from the separate reactants probably grows too fast with temperature, by roughly 15 kJ/mol in 100 K, and these rates give no reliable activation energy."}, "known_errors": "These calculations missed their check against measurements, in every method. On 31 measured rates of molecules in water, ωB97M-V's barriers are 13 kJ/mol (17%) off on average, which is over a hundredfold in rate. It orders 49 of 53 clearly different pairs of molecules' rates rightly, but its differences are about as far off as the measured ones are large. Against 19 etch rates of Si, Ge and their compounds, each taken as one site's barrier, it's 27 kJ/mol (30%) off, and orders only 16 of 21 clear pairs rightly, so it doesn't predict selectivities. Its 22 activation energies are 30 kJ/mol (51%) too low on average. No molecule tested an oxidation, fluoride's attack on Si, or any bond of Si or Ge but Si–O, and nothing tested HfO₂, ZrO₂, a low-k film or any III–V compound but AlN. For bonds of Ge, ωB97M-V rightly makes SiGe slower than Si in TMAH, but with a barrier 40 kJ/mol (46%) too high. That of Ge in H₂O₂ is 57 (83%) too high, which wrongly makes it slower than Si there, though it really etches far faster. In our oxidations by peroxides, ωB97M-V is on average 14 kJ/mol (about 12% of the barrier) above CCSD(T) at 100 highest saddles whose O–O is over 1.7 Å, by up to 49, but on average level with it at 292 shorter ones. So a barrier with a long O–O is probably too high, and its choice between two mechanisms with unlike O–O lengths is unreliable. The products' complex is the lowest oxidised form that was found, which may lie further steps beyond the last saddle. In our own tests, three new searches in place of the one, with an earlier and less thorough way of following them up, moved 102 barriers by 4 kJ/mol (6%) on average, 13 of them by over 10, and by at most 26. Converging and vibrating the structures again in a triple-zeta basis on every atom moved 21 smaller cases' barriers by 1.2 kJ/mol (1.4%) on average, and by at most 4. The forces leave out the grid's response. Adding it, on a finer grid, moved 34 structures' free energies by 0.3 kJ/mol on average (0.4% of a typical barrier), and by at most 3.", "separate_reactants": {"about": "The zero of every level is the cluster alone at 1 mol/L, and the etchant together with its waters at 1 mol/L, each in the continuum.", "cluster": {"centre": "Ge2", "centre's_charge": 0.42, "centre's_neighbours": [{"atoms": "Ge2–Si3", "group": "SiH₃, which leaves", "length_ang": 2.396, "bond_order": 0.97, "charge": 0.44}, {"atoms": "Ge2–O1", "group": "OH", "length_ang": 1.852, "bond_order": 0.73, "charge": -0.89, "hydrogen_bonds_accepted": 0, "angle_from_the_leaving_atom": 102}, {"atoms": "Ge2–Ge4", "group": "GeH₃", "length_ang": 2.449, "bond_order": 0.95, "charge": 0.26, "angle_from_the_leaving_atom": 114}, {"atoms": "Ge2–Ge5", "group": "GeH₃", "length_ang": 2.449, "bond_order": 0.95, "charge": 0.26, "angle_from_the_leaving_atom": 114}], "highest_filled_eV": -8.984, "lowest_empty_eV": 0.911}, "etchant_with_its_waters": {"molecules": "C₂H₄O₃ + 3 H₂O", "highest_filled_eV": -11.032}}, "mechanism": "oxidation in several steps", "lowest_path_found": [{"point": "the reactants' complex", "molecules": "Ge₃SiH₁₀O + C₂H₄O₃ + 3 H₂O", "free_energy_at_25_C_kJ_per_mol": {"ωB97M-V": 15.0, "PBE0-D3(BJ)": 12.8, "r²SCAN-D4": 13.4, "LC-ωPBE-D3(BJ)": 13.0, "ωB97M-V in C-PCM": 24.8}, "energy_without_thermal_terms_by_ωB97M-V_kJ_per_mol": -44.5, "centre": "Ge2", "centre's_charge": 0.38, "centre's_neighbours": [{"atoms": "Ge2–Si5", "group": "SiH₃, which leaves", "length_ang": 2.398, "bond_order": 0.97, "charge": 0.44}, {"atoms": "Ge2–O1", "group": "OH", "length_ang": 1.864, "bond_order": 0.69, "charge": -0.79, "hydrogen_bonds_accepted": 2, "angle_from_the_leaving_atom": 103}, {"atoms": "Ge2–Ge3", "group": "GeH₃", "length_ang": 2.445, "bond_order": 0.96, "charge": 0.28, "angle_from_the_leaving_atom": 115}, {"atoms": "Ge2–Ge4", "group": "GeH₃", "length_ang": 2.448, "bond_order": 0.96, "charge": 0.27, "angle_from_the_leaving_atom": 114}]}, {"point": "saddle 1", "what": "Between the two ends of its descents, Si5–O6 forms.", "unstable_mode_per_cm": "26i", "that_mode_mostly_changes": ["Si5–O6"], "free_energy_at_25_C_kJ_per_mol": {"ωB97M-V": 72.3, "PBE0-D3(BJ)": 71.4, "r²SCAN-D4": 68.7, "LC-ωPBE-D3(BJ)": 74.9, "ωB97M-V in C-PCM": 79.0}, "energy_without_thermal_terms_by_ωB97M-V_kJ_per_mol": 6.9, "centre": "Ge2", "centre's_charge": 0.35, "centre's_neighbours": [{"atoms": "Ge2–Si5", "group": "SiH₃, which leaves", "length_ang": 2.395, "bond_order": 0.95, "charge": 0.5}, {"atoms": "Ge2–O1", "group": "OH₂", "length_ang": 1.945, "bond_order": 0.57, "charge": -0.67, "hydrogen_bonds_accepted": 0, "angle_from_the_leaving_atom": 108}, {"atoms": "Ge2–Ge3", "group": "GeH₃", "length_ang": 2.445, "bond_order": 0.98, "charge": 0.3, "angle_from_the_leaving_atom": 117}, {"atoms": "Ge2–Ge4", "group": "GeH₃", "length_ang": 2.446, "bond_order": 0.97, "charge": 0.29, "angle_from_the_leaving_atom": 116}], "other_changing_bonds": [{"atoms": "Si5–O6", "length_ang": 2.476, "bond_order": 0.12}]}, {"point": "intermediate 1", "what": "an intermediate with the bond whole", "molecules": "Ge₃SiC₂H₁₄O₄ + 3 H₂O", "free_energy_at_25_C_kJ_per_mol": {"ωB97M-V": 53.9, "PBE0-D3(BJ)": 51.7, "r²SCAN-D4": 43.8, "LC-ωPBE-D3(BJ)": 60.5, "ωB97M-V in C-PCM": 57.0}, "energy_without_thermal_terms_by_ωB97M-V_kJ_per_mol": -8.4, "centre": "Ge2", "centre's_charge": 0.29, "centre's_neighbours": [{"atoms": "Ge2–Si5", "group": "SiH₃(O), which leaves", "length_ang": 2.417, "bond_order": 0.86, "charge": 0.61}, {"atoms": "Ge2–O1", "group": "OH₂", "length_ang": 1.963, "bond_order": 0.54, "charge": -0.69, "hydrogen_bonds_accepted": 0, "angle_from_the_leaving_atom": 118}, {"atoms": "Ge2–Ge3", "group": "GeH₃", "length_ang": 2.451, "bond_order": 0.98, "charge": 0.28, "angle_from_the_leaving_atom": 115}, {"atoms": "Ge2–Ge4", "group": "GeH₃", "length_ang": 2.449, "bond_order": 0.97, "charge": 0.28, "angle_from_the_leaving_atom": 113}]}, {"point": "saddle 2", "what": "Between the two ends of its descents, Ge2–O6 forms, Ge2–Si5 breaks and O6–O7 breaks.", "unstable_mode_per_cm": "419i", "that_mode_mostly_changes": ["O6–O7", "Ge2–O6"], "free_energy_at_25_C_kJ_per_mol": {"ωB97M-V": 68.6, "PBE0-D3(BJ)": 59.0, "r²SCAN-D4": 35.4, "LC-ωPBE-D3(BJ)": 87.3, "ωB97M-V in C-PCM": 72.4}, "energy_without_thermal_terms_by_ωB97M-V_kJ_per_mol": 8.4, "centre": "Ge2", "centre's_charge": 0.28, "centre's_neighbours": [{"atoms": "Ge2–Si5", "group": "SiH₃(O), which leaves", "length_ang": 2.486, "bond_order": 0.71, "charge": 0.69}, {"atoms": "Ge2–O1", "group": "OH₂", "length_ang": 1.973, "bond_order": 0.53, "charge": -0.69, "hydrogen_bonds_accepted": 0, "angle_from_the_leaving_atom": 123}, {"atoms": "Ge2–Ge3", "group": "GeH₃", "length_ang": 2.455, "bond_order": 0.97, "charge": 0.28, "angle_from_the_leaving_atom": 114}, {"atoms": "Ge2–Ge4", "group": "GeH₃", "length_ang": 2.455, "bond_order": 0.97, "charge": 0.28, "angle_from_the_leaving_atom": 111}, {"atoms": "Ge2–O6", "group": "O(O)(Si)", "length_ang": 2.692, "bond_order": 0.14, "charge": -0.55, "hydrogen_bonds_accepted": 1, "angle_from_the_leaving_atom": 41}], "other_changing_bonds": [{"atoms": "Si5–O6", "length_ang": 1.807, "bond_order": 0.44}, {"atoms": "O6–O7", "length_ang": 1.578, "bond_order": 0.81}], "other_imaginary_modes_counted_as_real_per_cm": ["30i"]}, {"point": "the products' complex", "molecules": "Ge₃SiH₁₀O₂ + C₂H₄O₂ + 3 H₂O", "free_energy_at_25_C_kJ_per_mol": {"ωB97M-V": -432.1, "PBE0-D3(BJ)": -413.2, "r²SCAN-D4": -419.3, "LC-ωPBE-D3(BJ)": -428.0, "ωB97M-V in C-PCM": -423.1}, "energy_without_thermal_terms_by_ωB97M-V_kJ_per_mol": -499.9, "centre": "Ge2", "centre's_charge": 0.89, "centre's_neighbours": [{"atoms": "Ge2–Si5", "group": "SiH₃(O), which leaves", "length_ang": 3.223, "bond_order": 0, "charge": 1.01}, {"atoms": "Ge2–O1", "group": "OH", "length_ang": 1.826, "bond_order": 0.74, "charge": -0.83, "hydrogen_bonds_accepted": 1}, {"atoms": "Ge2–Ge3", "group": "GeH₃", "length_ang": 2.448, "bond_order": 0.94, "charge": 0.27}, {"atoms": "Ge2–Ge4", "group": "GeH₃", "length_ang": 2.447, "bond_order": 0.94, "charge": 0.28}, {"atoms": "Ge2–O6", "group": "O(Si)", "length_ang": 1.84, "bond_order": 0.68, "charge": -0.96, "hydrogen_bonds_accepted": 1}]}], "barrier": {"at_25_C_kJ_per_mol": {"ωB97M-V": 72.3, "PBE0-D3(BJ)": 71.4, "r²SCAN-D4": 68.7, "LC-ωPBE-D3(BJ)": 87.3, "ωB97M-V in C-PCM": 79.0}, "range_over_the_methods_kJ_per_mol": 18.6, "that_range_as_percent_of_ωB97M-V's_barrier": 26, "by_ωB97M-V_it_runs": "from the separate reactants to saddle 1", "its_parts_by_ωB97M-V_kJ_per_mol": {"energy_in_a_vacuum": -0.8, "the_continuum": 7.7, "zero_point_energy": 6.5, "thermal_enthalpy": -2.4, "minus_T_times_entropy": 61.3}, "the_same_rise_by_the_structures'_B3LYP-D4_kJ_per_mol": 64.0}, "rates": [{"celsius": 25, "barrier_by_ωB97M-V_kJ_per_mol": 72.3, "log10_of_the_rate_per_second_with_1_mol_per_L_of_etchant": {"ωB97M-V": 0.1, "PBE0-D3(BJ)": 0.3, "r²SCAN-D4": 0.8, "LC-ωPBE-D3(BJ)": -2.5, "ωB97M-V in C-PCM": -1.0}, "log10_of_the_dilute_rate_constant_from_the_separate_reactants_by_ωB97M-V_L_per_mol_s": 0.1}, {"celsius": 80, "barrier_by_ωB97M-V_kJ_per_mol": 84.0, "log10_of_the_rate_per_second_with_1_mol_per_L_of_etchant": {"ωB97M-V": 0.4, "PBE0-D3(BJ)": 0.6, "r²SCAN-D4": 1.0, "LC-ωPBE-D3(BJ)": -1.7, "ωB97M-V in C-PCM": -0.5}}], "net_reaction": {"about": "That bond's reaction with the neutral reagent, between separate molecules in the continuum with no explicit water, each at 1 mol/L but for water, which is pure. The path's own products may differ from these, as by taking up water. Against eight measured equilibria, ωB97M-V's net reactions are 28 kJ/mol (109%) too favourable for the four in which HF replaces a borate's OH, and 6 (47%) off on average for the rest.", "smiles": "CC(=O)OO + [OH][Ge]([SiH3])([GeH3])[GeH3] >> CC(=O)O + [OH][Ge]([GeH3])([GeH3])[O][SiH3]", "free_energy_at_25_C_kJ_per_mol": {"ωB97M-V": -447.8, "PBE0-D3(BJ)": -422.5, "r²SCAN-D4": -428.3, "LC-ωPBE-D3(BJ)": -441.3, "CCSD(T)": -450.6, "ωB97M-V in C-PCM": -443.4}, "energy_without_thermal_terms_by_ωB97M-V_kJ_per_mol": -454.0}, "other_saddles_or_held_points": {"about": "These are the structures' own B3LYP-D4 energies, with no thermal terms, above the reactants' complex. None is on the paths above.", "list": [{"between": ["the reactants' complex", "the products' complex"], "is_a_saddle": true, "energy_kJ_per_mol": 61.3, "changing_bonds_ang": ["Ge–Si 2.50", "Ge–O 2.57", "Si–O 1.84", "O–O 1.55"]}, {"between": ["the products' complex", "an intermediate with the bond whole"], "is_a_saddle": true, "energy_kJ_per_mol": 61.8, "changing_bonds_ang": ["Ge–Si 2.49", "Ge–O 2.69", "Si–O 1.81", "O–O 1.59"]}]}, "starts_in_the_search": 7890, "doubts": ["Some of these results are doubtful; see the notes after them."], "series": ["Ge(OH)–SiH₃, with SiH₃ or GeH₃ on the centre, in which what changes is the number of GeH₃ groups on the centre", "Ge(GeH₃)₂(OH)–SiH₃ with each etchant"], "structures_ang": {"the separate cluster": ["O 1.794 0.904 -0.881", "Ge 0.295 0.098 -0.149", "Si 0.774 -2.224 -0.500", "Ge 0.192 0.731 2.215", "Ge -1.657 0.904 -1.389", "H 1.744 1.869 -0.801", "H 2.038 -2.598 0.186", "H -0.338 -3.040 0.052", "H 0.911 -2.511 -1.952", "H 1.467 0.281 2.959", "H 0.060 2.263 2.347", "H -1.031 0.071 2.883", "H -1.790 2.432 -1.224", "H -2.940 0.237 -0.854", "H -1.519 0.582 -2.892"], "the reactants' complex": ["O 0.868 0.059 0.034", "Ge -0.073 1.547 0.646", "Ge 1.537 2.865 1.931", "Ge -0.834 2.711 -1.368", "Si -1.851 0.580 1.931", "O 1.507 -1.803 1.688", "O 0.179 -2.274 1.933", "C -0.237 -3.211 1.044", "C -1.636 -3.645 1.365", "O 0.440 -3.605 0.120", "O 2.618 0.815 -1.885", "O -0.651 -1.300 -1.797", "O 0.744 0.053 -3.745", "H 1.580 0.332 -0.606", "H 2.106 2.030 3.096", "H 0.859 4.126 2.501", "H 2.699 3.296 1.013", "H -1.705 1.784 -2.240", "H -1.667 3.945 -0.967", "H 0.378 3.180 -2.196", "H -2.502 -0.508 1.161", "H -2.849 1.648 2.201", "H -1.357 0.050 3.226", "H 1.328 -1.033 1.041", "H -2.298 -3.251 0.578", "H -1.680 -4.743 1.335", "H -1.971 -3.273 2.341", "H 2.682 1.783 -1.867", "H 1.991 0.614 -2.625", "H -0.141 -0.867 -1.067", "H -0.440 -2.242 -1.712", "H 0.188 -0.473 -3.117", "H 0.189 0.808 -3.995"], "saddle 1": ["O 0.898 -0.983 0.435", "Ge 1.727 0.638 -0.251", "Ge 1.995 1.923 1.811", "Ge 3.834 -0.314 -1.050", "Si 0.267 1.546 -1.919", "O -1.450 0.585 -0.417", "O -1.877 1.367 0.710", "C -1.637 0.814 1.888", "C -2.169 1.631 3.026", "O -1.053 -0.260 2.030", "O -1.820 -2.797 -2.483", "O -3.186 -1.358 -0.646", "O 0.624 -2.747 -1.377", "H 0.041 -0.773 0.917", "H 2.389 0.976 2.961", "H 0.695 2.662 2.172", "H 3.118 2.955 1.594", "H 3.600 -1.188 -2.297", "H 4.474 -1.171 0.058", "H 4.789 0.839 -1.416", "H -0.475 0.525 -2.693", "H -0.487 2.752 -1.511", "H 1.278 2.077 -2.903", "H -2.525 -0.601 -0.526", "H -1.369 1.769 3.767", "H -2.984 1.066 3.505", "H -2.546 2.604 2.689", "H -1.850 -2.289 -3.308", "H 0.730 -1.706 -0.282", "H -3.168 -1.842 0.193", "H -2.372 -2.278 -1.837", "H 0.786 -3.641 -1.037", "H -0.278 -2.780 -1.803"], "intermediate 1": ["O -0.045 -1.644 -1.226", "Ge 1.563 -0.761 -0.528", "Ge 2.584 -0.062 -2.644", "Ge 2.684 -2.747 0.363", "Si 1.281 0.990 1.115", "O -0.585 0.879 0.645", "O -1.372 1.775 1.476", "C -2.214 1.139 2.296", "C -2.977 2.107 3.151", "O -2.342 -0.074 2.340", "O -1.768 -2.144 0.624", "O -1.119 -0.326 -3.162", "O -1.084 1.986 -1.798", "H -0.493 -1.147 -1.999", "H 2.395 -1.165 -3.706", "H 1.939 1.240 -3.159", "H 4.093 0.180 -2.441", "H 1.872 -3.339 1.534", "H 2.810 -3.820 -0.738", "H 4.094 -2.391 0.872", "H 2.822 0.843 1.257", "H 0.952 0.689 2.537", "H 1.299 2.435 0.746", "H -0.741 -1.833 -0.504", "H -2.735 1.898 4.205", "H -2.734 3.150 2.915", "H -4.053 1.927 3.007", "H -1.881 -1.360 1.213", "H -1.448 -2.855 1.201", "H -1.105 0.587 -2.763", "H -0.498 -0.294 -3.906", "H -0.877 1.602 -0.908", "H -0.317 2.537 -2.016"], "saddle 2": ["O -0.109 -1.653 -1.218", "Ge 1.491 -0.733 -0.520", "Ge 2.474 -0.003 -2.647", "Ge 2.618 -2.733 0.347", "Si 1.399 1.045 1.216", "O -0.319 0.846 0.695", "O -1.319 1.799 1.457", "C -2.176 1.141 2.218", "C -3.095 2.076 2.961", "O -2.229 -0.078 2.325", "O -1.684 -2.244 0.740", "O -1.337 -0.282 -3.029", "O -0.853 2.049 -1.761", "H -0.611 -1.135 -1.940", "H 2.181 -1.047 -3.745", "H 1.884 1.354 -3.083", "H 4.001 0.150 -2.500", "H 1.680 -3.465 1.330", "H 2.970 -3.698 -0.804", "H 3.915 -2.356 1.090", "H 2.920 0.789 1.126", "H 1.204 0.688 2.649", "H 1.450 2.520 0.990", "H -0.760 -1.889 -0.470", "H -2.935 1.924 4.040", "H -2.919 3.127 2.705", "H -4.134 1.798 2.728", "H -1.796 -1.437 1.298", "H -1.240 -2.890 1.311", "H -1.183 0.633 -2.669", "H -0.845 -0.320 -3.864", "H -0.640 1.641 -0.888", "H -0.003 2.380 -2.088"], "the products' complex": ["O -0.366 -1.415 -0.419", "Ge 1.353 -0.899 -0.755", "Ge 2.765 -2.613 0.275", "Ge 1.627 -0.201 -3.084", "Si 1.961 1.012 1.769", "O 1.488 0.650 0.231", "O -2.364 0.790 1.252", "C -1.932 0.106 2.180", "C -2.262 0.360 3.622", "O -1.119 -0.916 1.994", "O -2.151 -0.826 -2.347", "O -0.695 2.251 -0.480", "O -1.627 1.771 -2.981", "H -1.018 -1.161 -1.129", "H 4.142 -2.010 0.598", "H 2.099 -3.133 1.561", "H 2.923 -3.764 -0.735", "H 1.394 1.316 -3.185", "H 3.063 -0.537 -3.522", "H 0.622 -0.956 -3.969", "H 2.331 -0.225 2.502", "H 0.850 1.691 2.478", "H 3.133 1.921 1.727", "H -0.886 -1.065 1.009", "H -3.025 1.142 3.712", "H -2.606 -0.569 4.100", "H -1.343 0.678 4.141", "H -3.047 -0.840 -1.977", "H -2.003 0.114 -2.627", "H -1.333 1.762 0.080", "H 0.144 1.763 -0.332", "H -0.876 1.801 -3.594", "H -1.241 1.999 -2.095"]}, "notes_on_the_results": {"doubts": ["For saddle 1: the surface is so flat that the vibrations don't confirm it as a saddle."]}, "run_times": ["search by a learned potential (OrbMol-v2) plus a model of solvation (33 atoms): 1,091 s on 32 vCPUs (AMD EPYC).", "convergence of saddles, with the descents to their ends, by B3LYP-D4 in C-PCM water, in PySCF, 5 runs (33 atoms): 636 to 5,523 s each on 16 vCPUs (AMD EPYC, Intel Xeon).", "relaxation of the lowest candidates by B3LYP-D4 in C-PCM water, in PySCF, 4 runs (33 atoms): 94 to 1,072 s each on 16 vCPUs (AMD EPYC).", "vibrations by B3LYP-D4 in C-PCM water, in PySCF, 5 runs (33 atoms): 1,438 to 2,867 s each on 32 vCPUs (AMD EPYC, Intel Xeon).", "def2-TZVPD single points in PySCF, in four functionals in SMD water, and in ωB97M-V also in C-PCM and a vacuum, 6 runs (33 atoms): 1,044 to 1,629 s each on 8 vCPUs (AMD EPYC, Intel Xeon).", "search by a learned potential (OrbMol-v2) plus a model of solvation, 3 runs (15 to 18 atoms): 99 to 634 s each on 16 vCPUs (AMD EPYC).", "relaxation of the lowest candidates by B3LYP-D4 in C-PCM water, in PySCF, 2 runs (15 to 16 atoms): 187 to 194 s each on 8 vCPUs (AMD EPYC).", "vibrations by B3LYP-D4 in C-PCM water, in PySCF, 3 runs (15 to 18 atoms): 209 to 243 s each on 16 vCPUs (AMD EPYC, Intel Xeon).", "relaxation of the lowest candidates by B3LYP-D4 in C-PCM water, in PySCF, 3 runs (8 to 18 atoms): 30 to 246 s each on 4 vCPUs (AMD EPYC).", "search by a learned potential (OrbMol-v2) plus a model of solvation, 2 runs (8 to 9 atoms): 22 to 279 s each on 4 vCPUs (AMD EPYC).", "vibrations by B3LYP-D4 in C-PCM water, in PySCF, 2 runs (8 to 9 atoms): 50 to 58 s each on 4 vCPUs (AMD EPYC).", "def2-TZVPD single points in PySCF, in four functionals in SMD water, and in ωB97M-V also in C-PCM and a vacuum, 5 runs (8 to 18 atoms): 44 to 325 s each on 4 vCPUs (AMD EPYC)."]}